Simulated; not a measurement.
{"formula": "Ca2Pd4AgGa3", "space_group": "P-4m2", "property": "plasma frequency and Fermi velocity", "method": {"name": "r²SCAN", "program": "The DFT code and BoltzTraP2 26.3.1", "known_error": "In our tests on 28 metals, its plasma frequencies missed the measured ones by 13% in the median and were mostly too high, most of all in the magnets Fe and FeSn, at 1.7 and 2.6 times the measured."}, "notes": ["BoltzTraP2 interpolated the bands from 276 irreducible k-points. The sums over the Fermi surface are at 300 K, without spin–orbit coupling. The plasma frequency is Drude's, unscreened. All electrons are taken to have one mean free path λ, which isn't calculated. Correlations that make electrons heavier are left out."], "structure": {"cell": {"a": 4.109, "c": 11.219}, "sites": [["Ca", "2g", 0, 0.5, 0.2554], ["Pd", "1a", 0, 0, 0], ["Pd", "1b", 0.5, 0.5, 0], ["Pd", "2g", 0, 0.5, 0.6533], ["Ag", "1c", 0.5, 0.5, 0.5], ["Ga", "1d", 0, 0, 0.5], ["Ga", "2g", 0, 0.5, 0.8713]], "relaxed_in": "r²SCAN", "starting_structure": "a calculated one from the Alexandria database"}, "values": {"plasma_frequency_eV": 4.54, "rms_fermi_velocity_1e5_m_per_s": 6.48, "resistivity_times_mean_free_path_1e-16_ohm_m2": 16.1, "lowest_plasma_frequency_eV": 4.43, "highest_plasma_frequency_eV": 4.75, "resistivity_times_mean_free_path_along_best_axis_1e-16_ohm_m2": 15.9, "resistivity_times_mean_free_path_along_worst_axis_1e-16_ohm_m2": 16.3}, "ground_state": {"method": "r²SCAN", "program": "dft", "energy_above_hull_meV_per_atom": 59, "magnetic_order": "none"}, "notes_on_the_results": {"notes": ["The plasma frequency is 4.43 eV in the ab plane and 4.75 along c, with a root mean square of 4.54. On their own k-mesh, these sums have 0.36 states per eV and atom at the Fermi level.", "The resistivity times λ is 16.3 × 10⁻¹⁶ Ω m² in the ab plane and 15.9 along c, with a harmonic mean of 16.1."]}, "run_times": {"this_property": ["r²SCAN single point with band energies (10 atoms, 256 k-points, bands at 50 k-points): 31 s on 4 vCPUs (AMD EPYC).", "r²SCAN single point with band energies, 4 runs (10 atoms, 256 k-points): from 16 s (bands at 115 k-points) to 37 s (bands at 320 k-points) on 16 vCPUs (AMD EPYC), summing to 2.1 min.", "BoltzTraP2, band interpolation and Boltzmann transport, 3 runs (10 atoms, 9 bands): from 8 s (276 irreducible k-points) to 9 s (115 irreducible k-points) on 4 vCPUs (AMD EPYC), summing to 26 s.", "Together these used 37 vCPU-minutes."]}}